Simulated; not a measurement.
{"formula": "C14H20N2O4", "space_group": "C2/c", "property": "relaxed structure and formation energy", "method": {"name": "r²SCAN+rVV10", "program": "dft", "known_error": "On molecular and organic crystals with hydrogen in our tests, none with a Hubbard U, it put 14 formation energies 0.1 eV per atom below their measured enthalpies, and made volumes 5% too small, on average. Its competing phases and elements may have used any of our builds. Put on one zero, their energies agreed within 0.13 meV per atom in nine of ten, but about one magnetic run in fifty ended in another state."}, "notes": ["The hull is built from a list of measured and predicted phases of these elements, in the same method. Most of those were relaxed by a learned potential and then loosely by DFT, which in a few left the potential's cell as it was.", "The formation energy leaves out zero-point energy, which matters with so much hydrogen, and in our tests those of compounds rich in N–H bonds lay 0.06 to 0.19 eV per atom below their measured enthalpies.", "The cohesive energy is relative to free atoms, and not to free molecules.", "An organic compound can lie far above the hull and still keep, since its bonds change only over high barriers.", "The groups are judged by their atoms' distances, and leave out bonds to metals.", "A label such as C1 counts that element's sites, in the structure's order.", "The formation energy is relative to graphite, H₂ molecules, O₂ molecules and N₂ molecules.", "Our list of phases has no other structure of this formula, so none was compared.", "In a crystal of molecules, the gap in r²SCAN+rVV10 was typically 35 to 45% narrower than by G₀W₀ in our tests."], "caution": "Some of these results are doubtful; see the notes after them.", "values": {"formation_energy_eV_per_atom": -0.278, "energy_above_hull_meV_per_atom": 166, "cohesive_energy_eV_per_atom": 4.67, "band_gap_eV": 3.31, "gap_is_direct": false, "least_direct_gap_eV": 3.37, "density_g_per_cm3": 1.43, "volume_Å3_per_atom": 8.12, "magnetic_order": "none", "covalent_groups_of_non_metals_per_formula_unit": {"C14H20N2O4": 1}, "dimensions_of_bonding": 0, "is_polar": false, "nearest_neighbours_Å": {"H–N": 1.02, "C–H": 1.08, "C–O": 1.23, "C–C": 1.4}, "neighbours": {"C1": "2 H at 1.09 Å (109° apart), 1 N at 1.45 Å and 1 C at 1.54 Å (N–C–C 112°)", "C2 and C6": "1 O at 1.23 to 1.25 Å and 2 C at 1.45 to 1.52 Å", "C3": "1 H at 1.08 Å, 1 N at 1.32 Å and 1 C at 1.40 Å (N–C–C 128°)", "C4 and C7": "3 H at 1.09 Å and 1 C at 1.50 to 1.52 Å", "C5": "3 C (1 at 1.40, 1 at 1.45 and 1 at 1.46 Å)", "H1": "1 N at 1.02 Å, facing 1 O at 1.91 Å (N–H···O 126°)", "H2, H3, H4, H5, H6, H7, H8, H9 and H10": "1 C at 1.08 to 1.09 Å", "O1 and O2": "1 C at 1.23 to 1.25 Å", "N": "1 H at 1.02 Å and 2 C at 1.32 and 1.45 Å (C–N–C 120°)"}, "lowest_mixture_of_other_formulas": [{"formula": "NH3·H2O", "space_group": "Pbca", "share_of_atoms": 0.35, "formation_energy_eV_per_atom": -0.675}, {"formula": "C", "share_of_atoms": 0.312}, {"formula": "CH4", "space_group": "I-43m", "share_of_atoms": 0.188, "formation_energy_eV_per_atom": -0.258, "structure_is_from": "the Materials Project"}, {"formula": "H2O", "space_group": "R-3", "share_of_atoms": 0.15, "formation_energy_eV_per_atom": -1.067, "structure_is_from": "the Materials Project"}], "energy_above_that_mixture_meV_per_atom": 166}, "structure": {"cell": {"a": 12.816, "b": 8.856, "c": 11.617, "beta": 99.97}, "sites": [["C", "8f", 0.0582, 0.2144, 0.2815], ["C", "8f", 0.1119, 0.2304, 0.9419], ["C", "8f", 0.1195, 0.0417, 0.7879], ["C", "8f", 0.1232, 0.3901, 0.985], ["C", "8f", 0.1327, 0.191, 0.8269], ["C", "8f", 0.1597, 0.302, 0.7436], ["C", "8f", 0.1777, 0.2474, 0.6248], ["H", "8f", 0.063, 0.0523, 0.4211], ["H", "8f", 0.0702, 0.3089, 0.3426], ["H", "8f", 0.0629, 0.4603, 0.9322], ["H", "8f", 0.1104, 0.2288, 0.2176], ["H", "8f", 0.1147, 0.3949, 0.0766], ["H", "8f", 0.103, 0.2079, 0.5735], ["H", "8f", 0.1359, 0.0135, 0.7021], ["H", "8f", 0.1991, 0.4375, 0.9732], ["H", "8f", 0.2067, 0.3418, 0.5796], ["H", "8f", 0.2339, 0.1539, 0.6312], ["O", "8f", 0.0835, 0.132, 0.0071], ["O", "8f", 0.166, 0.4387, 0.7642], ["N", "8f", 0.086, 0.0741, 0.343]], "relaxed_in": "r²SCAN+rVV10", "before_relaxation": {"source": "a measured one from the Crystallography Open Database", "space_group": "C2/c", "cell": {"a": 13.756, "b": 8.966, "c": 11.683, "beta": 99.83}, "sites": [["C", "8f", 0.0541, 0.208, 0.2796], ["C", "8f", 0.1051, 0.2313, 0.9398], ["C", "8f", 0.1155, 0.0438, 0.7892], ["C", "8f", 0.1204, 0.3868, 0.9861], ["C", "8f", 0.1294, 0.1898, 0.8279], ["C", "8f", 0.1646, 0.2978, 0.7496], ["C", "8f", 0.1847, 0.2458, 0.6329], ["H", "8f", 0.0581, 0.049, 0.4084], ["H", "8f", 0.0658, 0.2926, 0.3347], ["H", "8f", 0.0763, 0.4551, 0.9363], ["H", "8f", 0.0968, 0.222, 0.2203], ["H", "8f", 0.1057, 0.3905, 0.0652], ["H", "8f", 0.1229, 0.2131, 0.5849], ["H", "8f", 0.1334, 0.0229, 0.7159], ["H", "8f", 0.1891, 0.4166, 0.987], ["H", "8f", 0.2128, 0.3281, 0.594], ["H", "8f", 0.2315, 0.1624, 0.644], ["O", "8f", 0.071, 0.1366, 0.0004], ["O", "8f", 0.1765, 0.4304, 0.7733], ["N", "8f", 0.0806, 0.0697, 0.3417]]}}, "measured": ["Measured at 173 K: a = 13.756 Å, b = 8.966 Å, c = 11.683 Å and β = 99.83° (Acta Crystallographica C, 1998; COD 2007706). The relaxed volume is 8.5% smaller. In the measured cell, the relaxed fractional coordinates put every atom but H within 0.19 Å of its measured place, and every H within 0.30 Å. A measured place of H is often rough, above all where it was found with X-rays, which hardly see H and put it too near the atom that it is bonded to."], "notes_on_the_results": {"notes": ["DFT reaches this structure both by itself and after a learned potential has taken the relaxation's first steps. No distortion of lower symmetry was looked for, except any that an order of spins or orbitals brings, so the crystal may be unstable against one.", "Its volume ends 9% smaller and its cell's a ends 7% shorter than in the measured structure from which it began. The calculation leaves out thermal and zero-point expansion.", "The strongest bonds, judged by their lengths, form separate C₁₄H₂₀O₄N₂ groups, and the shortest contact between those is H–H at 2.21 Å. Between atoms other than H it is O–N at 3.05 Å.", "No moments survive from a start with parallel spins.", "The band gap is indirect, from the zone-boundary point k = (0.5, 0.5, 0) to the zone-boundary point k = (1, 0, 0). The least direct gap lies at a point near k = (0.76, 0.18, 0.12). Here k is in the reciprocal axes of the conventional cell."]}, "run_times": {"relaxation_and_ground_state": ["The learned potential PET-MAD, first guess at the structure, which DFT may not use (80 atoms): 64 s on 4 vCPUs (AMD EPYC).", "r²SCAN+rVV10 single point, 2 runs (80 atoms, 18 k-points, spin-polarised): 14 to 17 s each on 16 vCPUs (AMD EPYC).", "r²SCAN+rVV10 relaxation, 5 runs (80 atoms): from 11 s (16 k-points, 2 steps) to 29 s (18 k-points, 15 steps) on 16 vCPUs (AMD EPYC), summing to 93 s.", "r²SCAN+rVV10 single point with band energies, 3 runs (80 atoms, 18 k-points): from 11 s (bands at 17 k-points) to 24 s (bands at 52 k-points) on 16 vCPUs (AMD EPYC), summing to 56 s.", "Together these used 52 vCPU-minutes."]}}